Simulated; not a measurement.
{"formula": "Ti3VGa2N2", "space_group": "P3m1", "property": "orbital make-up of the electronic states", "method": {"name": "r²SCAN, with Löwdin's projections of the states", "program": "our DFT code", "known_error": "In our tests on 61 crystals, our DFT code and VASP agreed within 0.05 eV on a centre and 1 point on a share nine times in ten, but another choice of orbitals often changes a share by 10 to 60% of itself, and typically moves a centre by 0.1 eV, or by 0.3 for an early metal's d and 0.7 for a metal's p."}, "notes": ["Our DFT code projects the states on free atoms' orbitals, made orthogonal by Löwdin's method, and our own script averages over energy, so counts and shares are approximate.", "A shell's centre is the mean energy of the middle 80% of its filled states, over all its element's atoms, and its marks are the means around their 10% and 90% points. Its count includes its share of the bonds, so a formally empty shell has one too.", "What a shell has below the lowest energy that is counted, as in the 2s bands of N, O and F, is left out, so its count can be short.", "Energies are from the Fermi level, and states are counted down to −12 eV, or −17 for Ga 4s. A shell may have gaps between its marks, so its centre is a mean and needn't be a level. Weight in a distant band can pull a mark far out, and the centre too.", "Densities of states are of both spins, and are converged to about 5%, except beside narrow peaks and in dips. Those at the Fermi level are averaged over about 0.1 eV, so beside a steep edge they take in its tail.", "The rest of the states lies in shells that aren't named, such as most elements' outer s, or in no orbital, as between the atoms. Most metals' empty p shells aren't projected on, so their neighbours' counts and shares take in part of that weight.", "The remaining notes are on the crystal's structure and ground state.", "r²SCAN can give a metal moments that are too large, or that the real one lacks, and can choose the wrong order."], "structure": {"cell": {"a": 2.975, "c": 13.148}, "sites": [["Ti", "1a", 0, 0, 0], ["Ti", "1a", 0, 0, 0.3298], ["Ti", "1b", "1/3", "2/3", 0.5069], ["V", "1b", "1/3", "2/3", 0.8305], ["Ga", "1a", 0, 0, 0.6719], ["Ga", "1b", "1/3", "2/3", 0.165], ["N", "1c", "2/3", "1/3", 0.4181], ["N", "1c", "2/3", "1/3", 0.9136]], "relaxed_in": "r²SCAN", "starting_structure": "a calculated one, made by putting other elements into a structure from the Materials Project or the Crystallography Open Database and relaxing it with the learned potential PET-OMat"}, "values": {"filled_shells": {"Ti 3d": {"electrons_per_atom": 2.7, "centre_eV": -2.67, "lower_mark_eV": -6.2, "upper_mark_eV": -0.4}, "V 3d": {"electrons_per_atom": 3.7, "centre_eV": -2.41, "lower_mark_eV": -6.1, "upper_mark_eV": -0.4}, "Ga 4s": {"electrons_per_atom": 1.2, "centre_eV": -6.47, "lower_mark_eV": -9.5, "upper_mark_eV": -3.1}, "Ga 4p": {"electrons_per_atom": 2.3, "centre_eV": -3.17, "lower_mark_eV": -7.6, "upper_mark_eV": -1.3}, "N 2p": {"electrons_per_atom": 4.1, "centre_eV": -5.81, "lower_mark_eV": -7.0, "upper_mark_eV": -4.7}}, "states_at_the_fermi_level_per_eV_per_atom": 0.38, "mean_states_per_eV_per_atom_in_ranges_from_the_fermi_level": {"−1.5 to 0 eV": 0.43, "−0.3 to 0 eV": 0.42, "0 to 0.3 eV": 0.37, "0 to 1.5 eV": 0.68}, "shares_at_the_fermi_level_percent": {"Ti 3d": 65, "V 3d": 19, "Ga 4p": 9, "N 2p": 3, "Ga 4s": 1, "the rest": 3}, "states_at_the_fermi_level_per_eV_per_atom_of_its_element": {"Ti 3d": 0.66, "V 3d": 0.59, "Ga 4s": 0.008, "Ga 4p": 0.13, "N 2p": 0.044}}, "ground_state": {"method": "r²SCAN", "program": "our DFT code", "energy_above_hull_meV_per_atom": 24, "magnetic_order": "antiferromagnetic"}, "notes_on_the_results": {"notes": ["Within 1.5 eV of the Fermi level the density of states, per eV and atom and averaged over about 0.1 eV, is highest (0.95) at +1.35 eV. Within 1.5 eV of the Fermi level it is lowest (0.32) at −0.90 eV."]}, "run_times": {"this_property": ["Our DFT code, r²SCAN single point with density of states (16 atoms, 252 k-points, 1,430-point k-mesh for the density of states, spin-polarised): 1.7 min on 16 vCPUs (AMD EPYC)."]}}